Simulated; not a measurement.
{"property": "capture of carriers at a defect's level", "host": "monoclinic HfO₂", "formula": "HfO2", "space_group": "P2_1/c", "defect": "an interstitial Cu", "symbol": "Cu_i", "level": "(+1/0)", "series": ["Capture at the levels of Cu_i in monoclinic HfO₂", "Capture at the (+1/0) level of Cu_i in monoclinic HfO₂, alone and with a neighbouring defect", "Capture at the (+1/0) level of interstitials in monoclinic HfO₂", "Capture at the (+1/0) level of interstitial Cu, in several hosts"], "method": "Every value is calculated by DFT, and not measured, in our plane-wave PAW DFT code. Each is under its method's name: the screened hybrid HSE06; DD-r²SCAN, which is r²SCAN with a share of 1/ε∞ = 0.22 of unscreened exact exchange; the middle-range hybrid HISS; or plain r²SCAN, whose gap is too narrow. The cell has 144 sites, on r²SCAN's lattice, with one mean-value k-point and smooth cutoffs centred on 510 eV (HSE06 and HISS) and 540 eV (DD-r²SCAN and r²SCAN). Each charge's start came from a search of many sites, shapes and spins in r²SCAN and HSE06, on an earlier build. HSE06 relaxed those starts. To find two states that a downhill path joins, one charge's structure is then given the other charge and relaxed. Each method relaxed both states at those spins, and followed each along the line through the minima, with closed shells kept unpolarised. Lower electronic states were searched for at both minima's structures, and not at the other points. The points take a looser SCF tolerance than the default, which moved a test's energy by under 0.2 meV. Where the carrier leaves its orbital on the defect, the difference of the two curves is extended as a straight line. Levels have Kumagai and Oba's correction (Phys. Rev. B 89, 195205), and count from that method's own band edges. The ions beyond the cell are added, as a second vibration that a point charge displaces, to the relaxation energies, Huang–Rhys factors, light, barriers and cross-sections. Cross-sections follow Alkauskas, Yan and Van de Walle (Phys. Rev. B 90, 075202), on each method's anharmonic curves. All take HSE06's electron–phonon coupling with the bands within 26 meV of the edge, uncorrected for the cell's charge, and a point charge's Sommerfeld factor at HSE06's harmonic mean mass. That analysis is by our own code. There is no spin–orbit coupling, dispersion term, vibrational entropy or narrowing of the gap by vibrations.", "lab_check": {"result": "This kind missed most of the marks that were set before it was compared with measurements. Only its levels passed. The figures are HSE06's, mostly for Si, Ge and GaN, and no gate oxide or silicon nitride was checked.", "levels": "Passed in HSE06 and DD-r²SCAN, and missed in the other two. 55 of 57 were found, and missed by 0.13 eV on average (10% of the gap), and by up to 0.67. DD-r²SCAN's missed by 0.13, HISS's by 0.18 and r²SCAN's by 0.28. Differences within a host missed by 0.14 eV, which is 90% of their mean size, though those over 0.2 eV had the right sign in 93% of pairs. The only three in oxides (Ga₂O₃ and ZnO) were all about 0.4 eV too shallow (34 to 71% of their depth). HSE06's gaps of GaN and AlN are 8% too narrow, and the other hybrids' 5 to 16% too wide. Oxides' gaps may be further off.", "relaxation_energies": "Missed. 20 were too large by 0.17 eV on average (53% of the measured mean), as an offset and not a factor, and the other hybrids' were larger still. In GaN about 0.07 eV of that comes from how the measured ones are defined. Changes within a host were good to 28%, and those over 0.1 eV had the right sign in 96% of pairs. Ten phonon energies were 37% too low, largely as they leave out the ions beyond the cell.", "light": "Missed. All 16 energies were too low, by 0.45 eV on average (17%; DD-r²SCAN's missed by 12% and HISS's by 11%) and by up to 1.3 in ZnO, though changes over 0.2 eV within a host all had the right sign. Ten widths in GaN were within 11% on average, but their order was unreliable.", "cross_sections": "Missed badly. 30 of 44 got a value. The 16 that release under three times their relaxation energy were off by a median factor of 10, and by up to 10⁵. The other 14 were off by a median factor of about 6,000, and by up to 10¹⁰ or more, nearly all too low, as were all 7 at attractive centres.", "barriers": "Missed. The cross-sections' own had a value for only 11, which missed by 0.02 eV on average, or as much as their size. Of the 16 classical barriers on the curves, 8 were under 0.1 eV, and the rest were 0.12 to 2.3 eV. So a high barrier or a small cross-section here doesn't show that the real capture is slow."}, "known_error": "A random sample, of 69 levels of 25 defects, was repeated in HSE06 in a cell about twice as large, at one k-point. In gaps over 2 eV the levels moved by 0.3% of the gap on average, the relaxation energies by 1.5% of their mean and the barriers by 5% of theirs. In narrower gaps those were 1.3%, 7% and 27%, the last mostly in a few cases. Cross-sections typically moved under twofold, but at worst by over 10⁵ (in Ge). By the later, fuller set of those repeats, about one in nine distances between the minima, and one in seven Huang–Rhys factors, moved by 10% or more. Searching 26 crossings in all coordinates changed their barriers by about 20% of their mean, and lowered 5 by over 0.1 eV. In a small cell, VASP's HSE06 repeated 172 sums of the two relaxation energies to 0.3% of their mean in the wider gaps, and to 0.5% in the narrower. In one more it ended in another electronic state, and was 55% higher. A barrier that rests on an extended curve is rough. Searching 61 defects again, with three times the random moves, found a lower state at 7 of their 183 stable charges (4%).", "definitions": "Q is the mass-weighted distance along the straight line from the higher charge's minimum (x = 0) to the lower's (x = 1). A charge's relaxation energy is its energy at the other's structure above its own minimum. Its phonon energy is from the cell's curvature along Q about that minimum, and its Huang–Rhys factor counts the phonons in its relaxation. A barrier on the curves is the least classical energy at which the two states meet, with the carrier at its band's edge. Tunnelling or a crossing off the line can make a real activation energy far lower, and a repulsive centre's field adds to it. Marcus's is (released − λ)²/4λ, for the mean relaxation energy λ, where the two are within twofold. A capture is inverted if it releases more than the final charge's relaxation energy. Light's energies are vertical ones, between the level and that band's edge. They're given where they lie in the gap and both charges keep the carrier on the defect, and don't show that it glows. A width is at half height, for a Gaussian. It takes one vibration along the line for all those in the cell, and so is narrower than they would give wherever soft and stiff ones both take part. A cross-section is for direct capture by many phonons alone, into one final structure, and is the coefficient over √(3kT/m), with the density-of-states mass. It leaves out capture through excited or hydrogen-like states, other vibrations, Auger capture and light, so a real one can be far larger. The carrier is taken to be in its band, though many oxides trap holes by themselves. A host's atom between the sites, with an empty site beside it, has sometimes just swung aside by about 1 Å, with its bonds whole. A small v is a vacancy.", "notes_with_values_in_HSE06_unless_they_name_another_method": ["In this host HSE06 traps a hole with no defect, about 0.11 eV from its band's edge. So a defect binds one only by as much as its level is deeper than that.", "Some of these results are doubtful; see the notes after them."], "band_gap_eV": {"HSE06": 5.72, "DD-r²SCAN": 6.58, "HISS": 6.58, "r²SCAN": 4.59}, "level_above_valence_band_eV": {"HSE06": 5.01, "DD-r²SCAN": 5.53, "HISS": 5.77, "r²SCAN": 4.15}, "distance_between_the_minima_u½Å": {"HSE06": 3.0, "DD-r²SCAN": 3.09, "HISS": 3.16, "r²SCAN": 2.78}, "longest_move_of_an_atom_Å": {"HSE06": 0.18, "DD-r²SCAN": 0.18, "HISS": 0.19, "r²SCAN": 0.18}, "part_of_each_relaxation_energy_from_ions_beyond_the_cell_eV": 0.28, "states": [{"charge": 1, "net_spin_μB": 0, "structure_in_HSE06": "One Cu lies between the sites, with 5 O at 1.92 to 2.48 Å and 4 Hf at 2.57 to 2.85 Å.", "relaxation_energy_eV": {"HSE06": 1.25, "DD-r²SCAN": 1.33, "HISS": 1.38, "r²SCAN": 1.17}, "phonon_energy_meV": {"HSE06": 31, "DD-r²SCAN": 31, "HISS": 31, "r²SCAN": 32}, "Huang_Rhys_factor": {"HSE06": 35.0, "DD-r²SCAN": 37.0, "HISS": 39.0, "r²SCAN": 31.0}}, {"charge": 0, "net_spin_μB": 1, "structure_in_HSE06": "One Cu lies between the sites, with 4 O at 1.95 to 2.37 Å and 4 Hf at 2.57 to 2.74 Å.", "relaxation_is_a_rough_one_from_an_extended_curve_in": "HSE06, DD-r²SCAN, HISS and r²SCAN", "relaxation_energy_eV": {"HSE06": 0.99, "DD-r²SCAN": 1.08, "HISS": 1.11, "r²SCAN": 0.95}, "phonon_energy_meV": {"HSE06": 28, "DD-r²SCAN": 29, "HISS": 29, "r²SCAN": 28}, "Huang_Rhys_factor": {"HSE06": 28.0, "DD-r²SCAN": 31.0, "HISS": 32.0, "r²SCAN": 27.0}}], "electron_capture": {"reaction": "Cu_i(+1) + e⁻ → Cu_i(0)", "centre": "attractive", "energy_released_eV": {"HSE06": 0.71, "DD-r²SCAN": 1.05, "HISS": 0.8, "r²SCAN": 0.43}, "barrier_rests_on_an_extended_curve_in": "HSE06, DD-r²SCAN, HISS and r²SCAN", "barrier_on_the_curves_eV": {"HSE06": 0.02, "DD-r²SCAN": 0.0, "HISS": 0.03, "r²SCAN": 0.08}, "Marcus's_barrier_eV": {"HSE06": 0.04, "DD-r²SCAN": 0.0, "HISS": 0.04, "r²SCAN": 0.09}, "absorbed_light_that_frees_the_carrier_eV": {"HSE06": 1.96, "DD-r²SCAN": 2.38, "HISS": 2.18, "r²SCAN": 1.61}, "doubts_on_the_cross_section": "A value over 2.7e-14 cm² passes what s-wave scattering allows at 300 K, so it only shows that the capture is very fast.", "direct_multiphonon_cross_section_at_300_K_cm²": {"HSE06": 3.2e-13, "DD-r²SCAN": 7.8e-13, "HISS": 3e-13, "r²SCAN": 3.6e-14}, "its_range_among_the_hybrids_in_decades": 0.4, "in_HSE06": {"coupling_eV_per_u½Å": 0.053, "coupling_taken_at": "Cu_i(0)", "Sommerfeld_factor_at_300_K": 10.0, "coefficient_at_300_K_cm³_per_s": 3e-06, "cross_section_cm²": {"150 K": 6.3e-13, "450 K": 2.2e-13}, "its_activation_energy_near_300_K_eV": -0.02}}, "hole_capture": {"reaction": "Cu_i(0) + h⁺ → Cu_i(+1)", "centre": "neutral", "energy_released_eV": {"HSE06": 5.01, "DD-r²SCAN": 5.53, "HISS": 5.77, "r²SCAN": 4.15}, "barrier_on_the_curves_eV": {"HSE06": "over 2.5", "DD-r²SCAN": "over 2.5", "HISS": "over 2.5"}, "Marcus's_barrier_eV": {"HSE06": "over 2.5", "DD-r²SCAN": "over 2.5", "HISS": "over 2.5", "r²SCAN": 2.25}, "emitted_light_eV": {"HSE06": 3.76, "DD-r²SCAN": 4.2, "HISS": 4.4, "r²SCAN": 2.98}, "its_width_at_0_K_eV": {"HSE06": 0.54, "DD-r²SCAN": 0.55, "HISS": 0.56, "r²SCAN": 0.54}, "doubts_on_the_cross_section": "In HSE06 the capture releases over three times its relaxation energy, where one vibration gives far too little, and other routes usually take over. The coupling along the line is very weak, as it is where symmetry forbids it, so other vibrations, or a band just past the edge, may carry the capture.", "direct_multiphonon_cross_section_at_300_K_cm²": {"HSE06": "under 1e-24", "DD-r²SCAN": "under 1e-24", "HISS": "under 1e-24", "r²SCAN": "under 1e-24"}, "in_HSE06": {"coupling_eV_per_u½Å": 0.0034, "coupling_taken_at": "Cu_i(0)", "Sommerfeld_factor_at_300_K": 1.0}}, "agreement_between_methods": {"the_level_lies": {"in the gap's upper half": "HSE06, DD-r²SCAN, HISS and r²SCAN"}, "the_lower_barrier_on_the_curves_is": {"the electron's": "HSE06, DD-r²SCAN, HISS and r²SCAN"}, "the_electron's_capture_is": {"not inverted": "HSE06, DD-r²SCAN, HISS and r²SCAN"}, "the_hole's_capture_is": {"inverted": "HSE06, DD-r²SCAN, HISS and r²SCAN"}, "range_of_λ_among_the_hybrids_as_percent_of_its_mean": 11}, "atoms_in_HSE06": {"orbital_that_takes_the_carrier": "By Löwdin's projections at x = 0.5 and one k-point, which can make like atoms differ, it has 21% on Hf1 (mostly d), 15% on Hf4 (mostly d), 15% on Cu1 (mostly s) and 8% on Hf5 (mostly d), and 4% on the half of the atoms that is furthest from the defect.", "bonds_and_near_distances_that_change_most_Å_from_+1_to_0": ["O3–Cu1 1.983 → 2.201", "Hf4–Cu1 2.848 → 2.697", "O3–Hf6 2.195 → 2.092", "O4–Cu1 2.460 → 2.368", "Hf7–O7 2.200 → 2.116", "Hf1–O8 2.099 → 2.165"], "columns": "atom | place at x = 0, in Å from the defect's middle | move to x = 1, in Å | moments at x = 0 and 1, in μB | Bader charges likewise", "nearest_atoms": ["Cu1 | 0.00 0.00 0.00 | 0.00 0.06 0.14 | 0.00 0.21 | 0.63 0.31", "O1 | -0.71 1.28 1.24 | -0.10 0.09 0.11 | 0.00 0.06 | -1.33 -1.32", "O2 | -1.25 -1.50 0.29 | 0.03 0.04 -0.02 | 0.00 0.00 | -1.35 -1.35", "O3 | 1.61 -0.90 -0.72 | 0.09 -0.11 -0.02 | 0.00 0.07 | -1.38 -1.40", "O4 | 1.20 -1.04 1.88 | -0.02 0.01 -0.01 | 0.00 0.01 | -1.42 -1.41", "O5 | -0.17 2.03 -1.41 | 0.04 0.13 -0.10 | 0.00 0.04 | -1.36 -1.36", "O6 | -0.70 -0.55 -2.38 | -0.02 -0.01 -0.01 | 0.00 0.01 | -1.37 -1.37", "Hf1 | 1.06 0.58 -2.26 | -0.03 -0.03 0.10 | 0.00 0.18 | 2.72 2.62", "Hf2 | -2.48 0.11 0.99 | 0.00 0.02 0.01 | 0.00 0.01 | 2.74 2.72", "Hf3 | 0.56 -2.60 0.52 | 0.02 0.02 -0.03 | 0.00 0.00 | 2.73 2.74", "O7 | 2.18 1.61 -0.53 | 0.11 0.03 -0.03 | 0.00 0.05 | -1.41 -1.42", "Hf4 | 0.59 2.75 0.47 | -0.01 -0.07 -0.05 | 0.00 0.13 | 2.76 2.67", "Hf5 | 2.80 0.13 0.93 | -0.04 0.00 -0.03 | 0.00 0.07 | 2.76 2.72", "Hf6 | 3.21 -2.04 -1.70 | 0.03 -0.01 -0.02 | 0.00 0.02 | 2.78 2.76", "O8 | 2.60 1.70 -3.16 | 0.00 -0.01 0.01 | 0.00 0.00 | -1.40 -1.41", "Hf7 | 3.23 3.15 -1.70 | 0.00 -0.01 -0.02 | 0.00 0.02 | 2.77 2.77"]}, "curves_in_HSE06": {"columns": "x | Q in u½Å | the cell's energy in eV above its own minimum, of Cu_i(+1) | of Cu_i(0). Brackets mark a point that the curve leaves out, as one charge's electrons are changing their state there or before it, and a dash one that wasn't obtained.", "points": ["-1.51 | -4.54 | 2.620 | –", "-1.13 | -3.40 | 1.415 | –", "-0.76 | -2.27 | 0.611 | –", "-0.38 | -1.13 | 0.146 | (0.798)", "0.00 | 0.00 | 0.000 | (0.607)", "0.25 | 0.75 | 0.062 | 0.413", "0.50 | 1.50 | 0.247 | 0.200", "0.75 | 2.25 | 0.549 | 0.053", "1.00 | 3.00 | 0.965 | 0.000", "1.41 | 4.24 | 1.900 | 0.155", "1.81 | 5.43 | 3.068 | 0.609", "2.21 | 6.64 | 4.542 | 1.405", "2.64 | 7.92 | 6.370 | 2.603"]}, "host_crystal": {"primitive_cell_Å": ["5.1136 0.0000 -0.0068", "0.0000 5.1816 0.0000", "-0.8647 0.0000 5.2237"], "supercell_matrix": [[-1, 2, -1], [1, 2, 1], [2, -1, -1]], "nearest_image_Å": 12.4, "means_over_directions_in_r²SCAN": {"optical_permittivity": 4.55, "static_permittivity": 17.6, "mean_longitudinal_optical_phonon_meV": 83}, "masses_of_one_band_and_valley_in_HSE06": {"electron": {"density_of_states": 1.6, "harmonic_mean": 1.3}, "hole": {"density_of_states": 3.1, "harmonic_mean": 2.7}}}, "notes_on_the_results": {"notes_with_values_in_HSE06_unless_they_name_another_method": ["Cu_i(0) is never the lowest charge (a negative U), by at least 0.14 eV: +1 and -1 are equal at 4.87 eV from the valence band's edge."]}, "run_times": ["HSE06 relaxation and search for lower electronic states in our DFT code, 3 runs (145 atoms): 31 to 38 s each on one H200.", "HSE06 in our DFT code: both charges' relaxations, the points of both curves, and the searches for lower electronic states (145 atoms): 214 s on one H200.", "HSE06 relaxation of the perfect supercell, and band edges in the primitive cell, in our DFT code (144 atoms): 19 s on one H200.", "HSE06 electron–phonon couplings with the band edges in our DFT code (145 atoms): 162 s on one H200.", "DD-r²SCAN in our DFT code: both charges' relaxations, the points of both curves, and the searches for lower electronic states (145 atoms): 304 s on one H200.", "DD-r²SCAN relaxation of the perfect supercell, and band edges in the primitive cell, in our DFT code (144 atoms): 17 s on one H200.", "HISS in our DFT code: both charges' relaxations, the points of both curves, and the searches for lower electronic states (145 atoms): 290 s on one H200.", "HISS relaxation of the perfect supercell, and band edges in the primitive cell, in our DFT code (144 atoms): 49 s on one H200.", "r²SCAN in our DFT code: both charges' relaxations, the points of both curves, and the searches for lower electronic states (145 atoms): 1,069 s on 32 vCPUs (AMD EPYC).", "r²SCAN relaxation of the perfect supercell, and band edges in the primitive cell, in our DFT code (144 atoms): 20 s on 32 vCPUs (AMD EPYC)."]}